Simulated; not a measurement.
{"formula": "CdZnSe2", "space_group": "P-4m2", "property": "Pockels effect", "method": {"name": "r²SCAN perturbation theory for χ⁽²⁾, the Raman tensors and the Born charges, and r²SCAN+rVV10 finite displacements for the vibrations at Γ, in a clamped cell at 0 K and at low optical frequency", "program": "The DFT code, with our own scripts for combining those by Veithen, Gonze and Ghosez's formula", "known_error": "In our tests on three crystals whose gaps in r²SCAN are under 1.5 eV, CdSe's r was 0.9 times the measured one, GaAs's 1.4 times, and CuCl's had the wrong sign."}, "notes": ["r is in Voigt's notation, with x, y and z along a, b and c. Symmetry gives the entries that aren't listed, and all change sign in the inverted crystal.", "Each largest value is over all polarisations of the light and directions of the field. The field's sense, which isn't given, is the one that makes r positive, and its parts' signs follow that.", "A field E changes the refractive index n by −n³rE/2.", "The remaining notes are on the crystal's structure and ground state.", "The gap in r²SCAN+rVV10 is typically 20 to 30% too narrow, by our tests."], "values": {"largest_r_pm_per_V": 3.61, "largest_n3r_pm_per_V": 59.8, "largest_n3r_over_the_permittivity_along_the_field_pm_per_V": 6.12, "of_the_largest_r": {"light_polarised": "at θ = 52° from z and φ = 0° from x", "field": "at θ = 61° from z and φ = 0° from x", "electrons_part_pm_per_V": 2.9, "ions_part_pm_per_V": 0.71, "clamped_permittivity_along_the_field": 9.76, "vibrations_that_give_most": [{"frequency_cm-1": 52, "part_pm_per_V": 0.27, "kinetic_energy": "35% on Cd, 34% on Se and 32% on Zn"}, {"frequency_cm-1": 203, "part_pm_per_V": 0.21, "kinetic_energy": "57% on Se and 41% on Zn"}, {"frequency_cm-1": 179, "part_pm_per_V": 0.13, "kinetic_energy": "62% on Se and 30% on Cd"}]}, "r_pm_per_V": {"r51": 3.24, "r13": 2.84}, "electrons_parts_pm_per_V": {"r51": 2.52, "r13": 2.54}, "ions_parts_pm_per_V": {"r51": 0.72, "r13": 0.31}, "refractive_indices_for_light_polarised": {"across c": 2.546, "along c": 2.555}}, "structure": {"cell": {"a": 4.125, "c": 5.939}, "sites": [["Cd", "1a", 0, 0, 0], ["Zn", "1c", 0.5, 0.5, 0.5], ["Se", "2g", 0, 0.5, 0.2739]], "relaxed_in": "r²SCAN+rVV10", "starting_structure": "a calculated one from the Materials Project"}, "ground_state": {"method": "r²SCAN+rVV10", "program": "dft", "energy_above_hull_meV_per_atom": 14, "magnetic_order": "none"}, "notes_on_the_results": {"notes": ["The electrons' response keeps r²SCAN's own gap, which is about 1.3 eV on its k-mesh, though a mesh can miss the band edges. The cell is clamped, as above its acoustic resonances, so the part that a piezoelectric strain adds is left out.", "The product n³r is largest for about the same light and field as r.", "The ratio of n³r to the clamped permittivity along the field is largest for about the same light and field as r.", "The remaining notes are on the crystal's structure and ground state.", "Another structure of this formula, one built by analogy in space group I-42d, lies 10 meV per atom below the crystal."]}, "run_times": {"this_property": ["r²SCAN DFPT Raman tensors and χ⁽²⁾ with their ground state (4 atoms, 144 k-points, 968-point k-mesh for the density and further k-points of its own for the field's response): 2.5 min on 16 vCPUs (AMD EPYC).", "r²SCAN+rVV10 finite-difference Γ-point phonons with their ground state (4 atoms, 216 k-points): 16 s on 16 vCPUs (AMD EPYC).", "r²SCAN DFPT permittivity and Born charges with their ground state (4 atoms, 216 k-points, 1,000-point k-mesh for the density and further k-points of its own for the field's response): 58 s on 4 vCPUs (AMD EPYC).", "Together these used 49 vCPU-minutes."]}}